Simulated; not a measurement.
{"material": "amorphous Ge₂₀As₁₇Si₁₅S₄₈", "family": "selector and phase-change alloys", "design": {"base": "S", "second": "Ge", "second_percent": 20, "third": "As", "third_percent": 17, "fourth": "Si", "fourth_percent": 15}, "nominal_atomic_percent": {"As": 17.0, "Ge": 20.0, "S": 48.0, "Si": 15.0}, "method": "A learned potential (a NEP) cooled 6 melts of about 100 atoms (starting temperature 1200 K) at 0.7 K/ps, under 0.3 GPa, and another, PET-MAD, annealed them. r²SCAN+rVV10 then relaxed each glass's atoms and volume at 0 K. The melts were cooled under a load, which was chosen to bring six trial glasses near their measured densities. So fast a quench leaves more disorder than a real glass has, and the composition may really crystallise or unmix. VASP then calculated the cells in r²SCAN+rVV10 at one k-point, without spin. A cell counts as relaxed if no force is over 0.15 eV/Å. A learned potential proposes how the ions follow a strain or a field, and directions in which it slides are pinned. That can leave one cell's modulus a fifth too high. The moduli are Voigt's averages, an upper bound. Neighbours are counted within 0.4 Å of the sum of their covalent radii but not across four-membered rings, and their means are over the atoms. The mean bond length averages each kind of bond's median. The formation energy is from the elements' crystals and molecules, whose runs had their own cutoff and k-meshes, with no correction. The electrons' responses are plain r²SCAN's. The spectrum is of independent electrons on a finer mesh, with the empty bands raised by HSE06's shift. Tauc's line is fitted where α is 100,000 to 400,000 per cm. The index is at 1550 nm, from that spectrum alone. The index leaves out the defects' absorption, below the Tauc gap or under 0.25 eV in r²SCAN. A nearly gapless cell's index can be a fifth from the others'.", "check_against_measurements": {"summary": "Against measurements on chalcogenide films and glasses, this method's mean error, and its root-mean-square error in a change, were: density 3% low and 4% (32 cases, and 1 with no value); Young's modulus 14% low and 20% (32 cases); index 7% high and 11% (18 cases); dielectric constant κ 4% high and 24% (8 cases, and 2 with no value); Tauc gap 22% low and 29% (27 cases). Over amorphous materials of all sorts, they were 1% high and 2% for 50 bond lengths, and 1% high and 13% for 53 coordination numbers. Between like materials the Tauc gap did no better than predicting no change. There were too few cases to judge dielectric constant κ. No formation energy or thermal conductivity was compared.", "properties": {"density": {"bar": "met", "least_change_taken_as_resolved": "10%"}, "Young's modulus": {"bar": "missed, with an error in a change of 20%, against a bar of 13% and 44% for predicting no change", "least_change_taken_as_resolved": "22%"}, "refractive index": {"bar": "missed, with an error in a change of 11%, against a bar of 3.5% and 22% for predicting no change", "least_change_taken_as_resolved": "13%"}, "mean bond length": {"bar": "missed, with an error in a change of 2.7% among films, against a bar of 2% and 22% for predicting no change", "least_change_taken_as_resolved": "4%"}, "mean coordination number": {"bar": "missed, with an error in a change of 13% (15% among films), against a bar of 10% and 69% for predicting no change", "least_change_taken_as_resolved": "17%"}}, "failed": {"Tauc gap, between like materials": "an error in a change of 29%, against a bar of 9% and 24% for predicting no change"}}, "remarks": ["Tauc's line is fitted to the cells' mean r²SCAN spectrum of independent electrons, raised by that much, where α is 100,000 to 400,000 cm⁻¹."], "density_g_per_cm3": {"mean": 3.039, "standard_error": 0.015, "cells": 6}, "youngs_modulus_gpa": {"mean": 22.68, "standard_error": 1.331, "cells": 6}, "refractive_index": {"mean": 2.561, "standard_error": 0.018, "cells": 4}, "static_dielectric_constant": {"mean": 9.825, "standard_error": 0.499, "cells": 3}, "tauc_gap_ev": {"mean": 1.618, "standard_error": 0.025, "cells": 4}, "mean_coordination": {"mean": 2.827, "standard_error": 0.007, "cells": 6}, "mean_bond_length_angstrom": {"mean": 2.287, "standard_error": 0.004, "cells": 6}, "formation_energy_ev_per_atom": {"mean": -0.318, "standard_error": 0.005, "cells": 6}, "reuss_lower_bound_on_youngs_modulus_gpa": 18.249, "neighbours": {"As": {"As": {"number": 2.078, "median_distance_angstrom": 2.493}, "Ge": {"number": 0.804, "median_distance_angstrom": 2.488}, "S": {"number": 0.049, "median_distance_angstrom": 2.263}, "Si": {"number": 0.118, "median_distance_angstrom": 2.387}}, "Ge": {"As": {"number": 0.683, "median_distance_angstrom": 2.488}, "Ge": {"number": 0.8, "median_distance_angstrom": 2.518}, "S": {"number": 2.067, "median_distance_angstrom": 2.299}}, "S": {"Ge": {"number": 0.861, "median_distance_angstrom": 2.299}, "Si": {"number": 1.201, "median_distance_angstrom": 2.133}}, "Si": {"As": {"number": 0.133, "median_distance_angstrom": 2.387}, "S": {"number": 3.844, "median_distance_angstrom": 2.133}, "Si": {"number": 0.022, "median_distance_angstrom": 2.294}}}, "spectrum": {"note": "Near and below the gap it includes the defect states that so fast a quench leaves.", "photon_energy_ev": [0.6, 1.1, 1.6, 2.1, 2.6, 3.1, 3.6, 4.1, 4.6], "epsilon_2": [1.131, 1.187, 0.958, 1.611, 2.32, 3.412, 4.66, 5.808, 6.967]}, "notes_on_the_results": {"remarks": ["Cell 1 gave no response to a field. Its Born charges missed their sum rule by over 0.1 e an atom, as a stalled run's can, and it is left out.", "HSE06's highest filled and lowest empty levels at Γ, which may be a defect's, lie 0.51, 1.49, 1.60, 0.87 eV apart in the cells. It puts the six levels on each side of the gap 0.44 eV further apart, on average, than r²SCAN does.", "The cells' own indices are 2.587, 2.545, 2.596, 2.517, and those cells' mean density is 3.048 g/cm³."]}, "run_times": ["melt and quench on a learned NEP in LAMMPS, and an anneal on PET-MAD-S 1.6, 6 runs (98 to 102 atoms): 1,114 to 1,466 s each on 4 vCPUs (AMD EPYC).", "r²SCAN+rVV10 relaxation in VASP, 6 runs (98 to 102 atoms): 384 to 1,855 s each on 16 vCPUs (AMD EPYC, Intel Xeon).", "r²SCAN response to a field in VASP, 4 runs (98 to 102 atoms): 2,203 to 6,663 s each on 16 vCPUs (AMD EPYC).", "r²SCAN+rVV10 elastic constants in VASP, 6 runs (98 to 102 atoms): 806 to 1,171 s each on 16 vCPUs (AMD EPYC).", "HSE06 levels in VASP, 4 runs (98 to 102 atoms): 146 to 251 s each on 16 vCPUs (AMD EPYC).", "r²SCAN optical spectrum in VASP, 4 runs (98 to 102 atoms): 332 to 810 s each on 16 vCPUs (AMD EPYC, Intel Xeon).", "r²SCAN+rVV10 force constants in VASP, 3 runs (98 to 102 atoms): 481 to 758 s each on 16 vCPUs (AMD EPYC, Intel Xeon)."]}